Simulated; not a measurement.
{"formula": "Ta5VFe4", "space_group": "P4/mmm", "property": "magnetic ground state among collinear orders", "method": {"name": "r²SCAN", "program": "dft", "known_error": "On metals of V to Ni other than oxides and halides in our tests, it told rightly whether a magnet has a net moment or is an antiferromagnet in 82 of 96, made strong magnets' net moments 14% too large on average, and gave moments to 13 of 22 that have no magnetic order. Its competing phases and elements may have used any of our builds. Put on one zero, their energies agreed within 0.13 meV per atom in nine of ten, but about one magnetic run in fifty ended in another state."}, "notes": ["The moments are spins alone, and a site's is that within a sphere whose radius is about 0.4 of its atom's shortest bond.", "A label such as Ta1 counts that element's sites, in the structure's order.", "The values with spin–orbit coupling rest on a further run, with no atom moved and the spins started along c. All the others leave it out.", "The polarisation is averaged over about 0.1 eV.", "Moments that are too large can reverse the polarisation's sign, as they do in iron.", "r²SCAN puts the magnetic metals Cr, Fe and Co too low in energy beside many of their compounds, so one that has been made can seem unstable, most of all where that element is among its competing phases.", "In our tests r²SCAN made most magnetic metals' net moments too large, a few by over half. A weak moment can be several times too large, and even a large one may not be real."], "caution": "Some of these results are doubtful; see the notes after them.", "values": {"magnetic_order": "ferrimagnetic", "kind_of_order_is_decided_in_this_method": false, "net_moment_μB_per_formula_unit": 2.49, "magnetisation_T": 0.2, "site_moments_μB": {"Ta1": -0.33, "Ta2": -0.33, "Ta3": -0.12, "V": -1.06, "Fe1": 1.64, "Fe2": 1.47}, "spin_polarisation_at_fermi_level_percent": 32, "with_spin_orbit": {"sizes_of_spin_moments_μB": {"Ta": {"from": 0.12, "to": 0.33}, "V": 1.04, "Fe": {"from": 1.49, "to": 1.65}}, "net_spin_moment_μB_per_formula_unit": 2.62}, "without_it_on_the_same_k_points": {"sizes_of_spin_moments_μB": {"Ta": {"from": 0.12, "to": 0.34}, "V": 1.05, "Fe": {"from": 1.47, "to": 1.64}}, "net_spin_moment_μB_per_formula_unit": 2.52}, "list_of_orders": [{"order": "parallel spins (0.1 μB on V)", "energy_meV_per_magnetic_atom": 0}, {"order": "spins opposed in none of the Fe1–Fe2 pairs at 3.05 Å, none of the Fe1–Fe1 pairs at 3.07 Å and all of the Fe2–Fe2 pairs at 6.31 Å (no moment on V)", "energy_meV_per_magnetic_atom": 2.2}, {"order": "spins opposed in all of the Fe1–Fe2 pairs at 3.05 Å, none of the Fe1–Fe1 pairs at 3.07 Å, all of the Fe2–V pairs at 3.15 Å and none of the Fe2–Fe2 pairs at 6.31 Å", "energy_meV_per_magnetic_atom": 4.3}]}, "structure": {"cell": {"a": 3.071, "c": 15.525}, "sites": [["Ta", "1a", 0, 0, 0], ["Ta", "2g", 0, 0, 0.1971], ["Ta", "2g", 0, 0, 0.3943], ["V", "1d", 0.5, 0.5, 0.5], ["Fe", "2h", 0.5, 0.5, 0.0991], ["Fe", "2h", 0.5, 0.5, 0.2948]], "relaxed_in": "r²SCAN", "starting_structure": "a calculated one from the Alexandria database"}, "ground_state": {"method": "r²SCAN", "program": "dft", "energy_above_hull_meV_per_atom": 61}, "notes_on_the_results": {"notes": ["By their coarse meshes of k-points, the list's energies can be several meV off.", "The magnetic order is undecided, since the lowest states are too close to rank with confidence. One of them has a net moment of 1.9 μB per formula unit, and the values are for another. Spins are parallel out to 3.07 Å, and opposed in all of the Fe2–V pairs at 3.19 Å and in none of the Fe1–Fe2 pairs at 4.32 Å.", "This is the lowest state found from 35 collinear starts. The list's distances and energies, per V or Fe atom, are from rougher runs with fewer k-points, on the structure relaxed from parallel spins. The order that ends lowest has none of Fe1–Fe2 at 3.05 Å, none of Fe1–Fe1 at 3.07 Å, all of Fe2–V at 3.15 Å and none of Fe2–Fe2 at 6.31 Å opposed. The list leaves out further states, from +9.5 up."]}}